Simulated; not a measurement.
{"formula": "Fe2CoSn", "space_group": "F-43m", "property": "magnetic ground state among collinear orders", "method": {"name": "r²SCAN", "program": "dft", "known_error": "On metals of V to Ni other than oxides and halides in our tests, it told rightly whether a magnet has a net moment or is an antiferromagnet in 82 of 96, made strong magnets' net moments 14% too large on average, and gave moments to 13 of 22 that have no magnetic order. Its competing phases and elements may have used one too. Put on one zero, their energies agreed within 0.13 meV per atom in nine of ten, but about one magnetic run in fifty ended in another state."}, "notes": ["The moments are spins alone, and a site's is that within a sphere whose radius is about 0.4 of its atom's shortest bond.", "A label such as Fe1 counts that element's sites, in the structure's order.", "The values with spin–orbit coupling rest on a further run, with no atom moved and the spins started along c. All the others leave it out.", "Moments that are too large can reverse the polarisation's sign, as they do in iron.", "r²SCAN puts the magnetic metals Cr, Fe and Co too low in energy beside many of their compounds, so one that has been made can seem unstable, most of all where that element is among its competing phases. r²SCAN puts grey tin, the reference for Sn, about 0.1 eV per atom too far below white tin, the metal (against the real difference in Mehl et al., arXiv:2010.07168). So a metal's formation energy can be about 0.1 eV too high for each Sn atom, as our fit to measured intermetallics also finds, with a wide scatter. That changes its energy above the hull only where elemental Sn is a competing phase.", "In our tests r²SCAN made most magnetic metals' net moments too large, a few by over half. A weak moment can be several times too large, and even a large one may not be real."], "caution": "Some of these results are doubtful; see the notes after them.", "structure": {"cell": {"a": 5.972}, "sites": [["Fe", "4a", 0, 0, 0], ["Fe", "4c", 0.25, 0.25, 0.25], ["Co", "4b", 0.5, 0.5, 0.5], ["Sn", "4d", 0.75, 0.75, 0.75]], "relaxed_in": "r²SCAN", "starting_structure": "a calculated one from the Open Quantum Materials Database"}, "values": {"magnetic_order": "ferromagnetic", "kind_of_order_is_decided_in_this_method": true, "net_moment_μB_per_formula_unit": 6.36, "magnetisation_T": 1.39, "site_moments_μB": {"Fe1": 2.37, "Fe2": 2.95, "Co": 1.44, "Sn": -0.05}, "spin_polarisation_at_fermi_level_percent": -62, "with_spin_orbit": {"sizes_of_spin_moments_μB": {"Fe": {"from": 2.39, "to": 2.95}, "Co": 1.45}, "net_spin_moment_μB_per_formula_unit": 6.41}, "without_it_on_the_same_k_points": {"sizes_of_spin_moments_μB": {"Fe": {"from": 2.39, "to": 2.96}, "Co": 1.46}, "net_spin_moment_μB_per_formula_unit": 6.41}, "list_of_orders": [{"order": "parallel spins", "energy_meV_per_magnetic_atom": 0}, {"order": "spins opposed in 1/4 of the Fe1–Fe2 pairs at 2.59 Å, 1/4 of the Co–Fe2 pairs at 2.59 Å and 1/3 of the Co–Fe1 pairs at 2.99 Å", "energy_meV_per_magnetic_atom": 80}, {"order": "spins opposed in 1/4 of the Fe1–Fe2 pairs at 2.59 Å, 1/4 of the Co–Fe2 pairs at 2.59 Å and half of the Co–Fe1 pairs at 2.99 Å", "energy_meV_per_magnetic_atom": 89}, {"order": "spins opposed in all of the Fe1–Fe2 pairs at 2.59 Å, none of the Co–Fe2 pairs at 2.59 Å and all of the Co–Fe1 pairs at 2.99 Å", "energy_meV_per_magnetic_atom": 296}]}, "ground_state": {"method": "r²SCAN", "program": "dft", "energy_above_hull_meV_per_atom": 194}, "notes_on_the_results": {"notes": ["By their coarse meshes of k-points, the list's energies can be several meV off.", "The polarisation is averaged over about 0.1 eV, and is negative since it favours the minority spin.", "This is the lowest state found from 17 collinear starts. The list's distances and energies, per Fe or Co atom, are from rougher runs with fewer k-points, on the structure relaxed from parallel spins. With the two compared states relaxed and with the full k-points, the best other state of short period lies 82 meV per Fe or Co atom higher. An order that turns over less often, as with two layers up and two down, lies closer to parallel spins, at +66 meV per Fe or Co atom with the full k-points, but isn't counted as the best other state. The list leaves out further states, from +178 up."]}}